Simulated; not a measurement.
{"material": "amorphous SiO₂/largely crystalline HfO₂ with an oxide layer of Sm", "family": "dipole layers between amorphous silica and largely crystalline hafnia", "design": {"dopant": "Sm", "codopant": null, "share": 50}, "added_cations_1e14_per_cm2": {"Sm": 7.26}, "method": "Learned potentials made this structure. NEP89 quenched the two films, and PET-MAD relaxed them, and then, with every mass set to 25 u, melted the middle of the stack at 5000 K, held it at 3200 K for 4.5 ps, cooled it to 1400 K in 9 ps and then to 100 K, and relaxed it. r²SCAN in our DFT code at 500 eV (PAW, Γ point, dipole correction) then relaxed it for up to 12 steps, towards 0.12 eV/Å. Atoms tagged 0 stayed where the potentials put them, and those tagged 2 moved as one body. The undoped stacks' and crystalline oxides' values were calculated beforehand in our DFT code, with the same PAW files. A threshold shift is the vacuum step of a blank, which is the same stack with a layer of HfO₂, less this stack's. The learned potential is poor for open 4f shells, so it melted Y in place of Sm, and only the DFT relaxation tells the two apart. There Sm is trivalent, with its 4f electrons held in the core, so their levels are left out of the gap.", "check_against_measurements": "This method missed its check: for six elements, differences between mean shifts were 0.32 V off, where 0.25 was allowed and predicting no change gives 0.44. That supports a large change's direction, and not its size. The other quantities are unchecked. No measured shift was compared for Sm.", "limits": "There is no silicon channel, gate metal or fixed charge, and the layer was put at the interface by hand. The potentials have no explicit long-range electrostatics. PET-MAD's energies favour large dipoles more than r²SCAN's do, so it probably exaggerates differences between layers. The slab's free faces can set its gap. The melt's height is fixed by an assumed volume for each oxide, which the added thickness mostly repeats.", "note": "This is one small glass. Its step scatters from glass to glass by 0.6 to 1.2 V, depending on the layer, so only the mean of many is a prediction. A state's shares are as our DFT code divides it among the atoms, and another division would give other shares.", "caution": "Some of these results are doubtful; see the notes after them.", "zero_of_the_shifts": "The blank only adds HfO₂ to HfO₂, which should shift nothing, yet its vacuum step lies 0.26 ± 0.05 V from that of the stack with no layer, for an unknown cause. So the zero of these shifts is unsure by about that much, and those from the blank were mostly more negative than the measured ones.", "threshold_shift_of_all_cells_V": {"mean": -0.612, "standard_error": 0.08, "cells": 127, "mean_from_the_stack_with_no_layer": -0.344}, "r2SCAN": {"vacuum_step_hafnia_less_silica_eV": -2.389, "slab_gap_eV": 3.316, "highest_filled_state_shares": {"Si": 0.03, "O": 0.94, "Hf": 0.01, "Sm": 0.03}, "lowest_empty_state_shares": {"Si": 0.0, "O": 0.39, "Hf": 0.61, "Sm": 0.0}, "threshold_shift_V": 0.367, "largest_force_left_eV_per_angstrom": 0.163, "dopants": {"Sm": {"effective_coordination_number": 5.52, "oxygen_bond_angstrom": 2.338, "share_of_its_oxygens_on_Si": 0.48, "share_of_its_oxygens_on_Hf": 0.45}}, "Si_O_Si_bridges": 41, "oxygens_on_one_Si": 14, "O_O_bonds": 0}, "structure_from_the_learned_potentials": {"cell_angstrom": [10.5, 10.5, 29.0], "elements": "Si O Si O Si O Si Si O O O Si O Si O O O Si O O O O Si O Si O O O O Si O O O O O O Si Si Si Si Si O O O O O Si O O O O O O O O O Si O O O Si Si O O O Si O Si O O Si Si O O Hf Hf O O Hf O Hf O O O O Hf Hf O Hf O Hf O O Hf O O O O O Hf O Hf O O O O Hf O O O O Hf O O Hf O O Hf Hf O O Hf O Hf Hf O Hf O O O Hf O O O Hf O O O O O O Hf Hf O O O O O Sm Sm Sm O Sm Sm Sm O O O O Sm O O Sm O", "tags": "01010000111111011111110110011001001011101000011110000010000101001101001012122112212112211222111221112121111122121111221112221212122122122212122211111111111111111111", "positions_angstrom": [[3.743, 9.258, 7.117], [4.959, 4.209, 10.652], [0.996, 9.025, 6.276], [2.478, 0.744, 12.517], [5.669, 6.847, 7.283], [3.729, 0.395, 7.331], [1.188, 6.043, 5.956], [9.689, 3.949, 5.725], [10.369, 0.244, 12.291], [6.26, 6.961, 12.882], [4.362, 4.782, 20.377], [8.589, 0.299, 8.828], [1.594, 7.622, 10.277], [1.326, 3.851, 10.55], [6.398, 7.084, 8.708], [1.718, 8.438, 16.341], [4.23, 2.804, 13.242], [8.129, 3.688, 16.695], [0.054, 4.335, 9.684], [8.736, 0.497, 10.407], [8.097, 1.605, 12.771], [0.9, 2.397, 11.202], [3.985, 4.706, 6.078], [0.808, 4.571, 16.426], [1.19, 0.768, 11.494], [5.349, 4.508, 5.152], [6.988, 3.467, 6.986], [0.653, 7.653, 12.692], [7.992, 7.634, 10.729], [10.188, 5.199, 8.391], [9.614, 4.097, 7.352], [9.774, 8.992, 14.783], [8.946, 6.193, 8.675], [3.477, 3.138, 6.316], [1.481, 5.181, 11.518], [4.702, 2.614, 8.398], [3.997, 1.419, 12.409], [10.05, 7.651, 13.897], [4.195, 3.049, 9.884], [4.295, 1.884, 7.013], [10.365, 4.966, 15.207], [2.595, 9.152, 5.968], [4.532, 5.652, 7.328], [8.241, 4.316, 5.02], [0.747, 9.041, 7.887], [2.636, 3.568, 9.673], [1.725, 6.813, 11.718], [8.367, 9.103, 8.588], [3.092, 6.799, 12.59], [8.18, 1.117, 5.981], [0.695, 7.567, 5.609], [9.844, 1.242, 7.991], [0.072, 10.287, 5.788], [0.232, 5.026, 5.139], [1.517, 10.274, 10.18], [2.716, 5.594, 5.553], [6.854, 4.629, 5.834], [5.634, 1.477, 6.201], [7.288, 1.22, 8.392], [9.083, 3.577, 18.043], [9.772, 1.103, 6.339], [8.704, 0.271, 12.042], [5.046, 8.304, 6.781], [3.22, 8.6, 8.51], [7.745, 5.212, 11.571], [7.969, 7.515, 9.11], [6.85, 6.189, 6.344], [1.751, 8.911, 9.245], [0.929, 5.877, 7.567], [10.278, 2.436, 5.541], [7.662, 6.731, 12.038], [7.044, 1.832, 6.896], [9.321, 9.785, 17.927], [3.135, 3.04, 21.968], [5.188, 1.294, 18.267], [1.886, 6.532, 23.554], [5.99, 4.786, 23.978], [0.238, 6.56, 14.939], [2.892, 9.974, 19.866], [0.74, 4.783, 23.98], [1.887, 3.034, 23.554], [4.24, 1.219, 20.206], [8.385, 3.034, 21.968], [7.23, 8.005, 19.354], [10.347, 4.129, 13.871], [9.798, 8.282, 22.45], [7.137, 3.035, 23.554], [6.73, 4.021, 13.869], [2.725, 2.948, 19.913], [0.742, 8.283, 23.974], [4.549, 8.286, 22.45], [5.664, 10.036, 22.164], [7.147, 5.064, 19.733], [5.457, 4.57, 18.668], [1.89, 6.423, 18.092], [0.742, 1.285, 23.977], [8.384, 6.537, 21.967], [9.198, 1.298, 19.945], [1.184, 2.927, 18.492], [9.002, 10.449, 15.922], [3.183, 4.788, 23.926], [8.539, 6.591, 19.858], [0.412, 6.531, 22.164], [4.745, 1.319, 16.327], [4.272, 8.312, 20.309], [7.183, 0.012, 15.206], [8.223, 9.808, 19.694], [9.564, 8.349, 20.346], [0.415, 3.035, 22.164], [3.133, 10.034, 21.966], [8.7, 6.921, 13.355], [9.799, 4.782, 22.451], [1.875, 4.826, 19.996], [6.654, 10.426, 18.629], [0.264, 1.178, 18.454], [1.795, 8.212, 19.81], [8.434, 1.288, 23.926], [1.886, 10.033, 23.551], [0.769, 8.144, 18.032], [1.656, 1.172, 20.16], [4.032, 9.996, 18.108], [9.8, 1.285, 22.45], [5.991, 1.284, 23.979], [7.135, 6.535, 23.553], [8.217, 3.256, 19.882], [3.184, 8.285, 23.924], [3.136, 6.557, 19.79], [3.183, 1.286, 23.919], [9.797, 6.604, 18.269], [8.431, 4.786, 23.922], [4.549, 4.786, 22.451], [9.652, 4.762, 20.289], [8.434, 8.285, 23.926], [8.383, 10.036, 21.969], [0.548, 4.882, 18.399], [5.663, 3.035, 22.165], [3.134, 6.535, 21.967], [5.992, 8.287, 23.977], [7.971, 2.253, 16.03], [0.41, 10.034, 22.164], [4.651, 6.39, 18.313], [4.551, 1.285, 22.448], [7.137, 10.035, 23.555], [5.663, 6.537, 22.163], [6.67, 4.423, 16.959], [1.509, 10.147, 18.22], [8.788, 4.912, 15.794], [0.056, 1.112, 16.452], [6.126, 1.934, 14.555], [4.885, 4.921, 12.66], [6.616, 5.918, 15.164], [7.883, 9.528, 12.597], [5.65, 8.381, 17.881], [8.608, 3.67, 12.716], [2.872, 7.078, 14.848], [4.503, 5.727, 14.82], [4.035, 3.115, 18.358], [4.027, 8.898, 15.044], [6.559, 7.88, 16.005], [2.922, 10.305, 16.146], [6.536, 2.665, 19.051], [5.079, 0.43, 13.13], [6.117, 9.098, 13.93], [4.18, 1.684, 10.808]]}, "structure_after_r2SCAN": {"cell_angstrom": [10.5, 10.5, 29.0], "elements": "Si O Si O Si O Si Si O O O Si O Si O O O Si O O O O Si O Si O O O O Si O O O O O O Si Si Si Si Si O O O O O Si O O O O O O O O O Si O O O Si Si O O O Si O Si O O Si Si O O Hf Hf O O Hf O Hf O O O O Hf Hf O Hf O Hf O O Hf O O O O O Hf O Hf O O O O Hf O O O O Hf O O Hf O O Hf Hf O O Hf O Hf Hf O Hf O O O Hf O O O Hf O O O O O O Hf Hf O O O O O Sm Sm Sm O Sm Sm Sm O O O O Sm O O Sm O", "tags": "01010000111111011111110110011001001011101000011110000010000101001101001012122112212112211222111221112121111122121111221112221212122122122212122211111111111111111111", "positions_angstrom": [[3.743, 9.258, 7.117], [4.864, 4.201, 10.489], [0.996, 9.025, 6.276], [2.435, 0.758, 12.538], [5.669, 6.847, 7.283], [3.729, 0.395, 7.331], [1.188, 6.043, 5.956], [9.689, 3.949, 5.725], [10.378, 0.258, 12.277], [6.343, 6.914, 12.636], [4.716, 4.786, 19.906], [8.596, 0.263, 8.735], [1.734, 7.535, 10.167], [1.355, 3.819, 10.47], [6.398, 7.084, 8.708], [1.682, 8.552, 15.963], [4.284, 2.773, 13.126], [8.54, 3.463, 16.281], [0.001, 4.363, 9.743], [8.846, 0.395, 10.298], [8.06, 1.546, 12.518], [0.881, 2.374, 11.129], [3.985, 4.706, 6.078], [1.272, 4.571, 15.884], [1.192, 0.75, 11.461], [5.349, 4.508, 5.152], [6.988, 3.467, 6.986], [0.599, 7.605, 12.327], [8.088, 7.751, 10.607], [10.188, 5.199, 8.391], [9.614, 4.097, 7.352], [9.881, 8.898, 14.462], [8.946, 6.193, 8.675], [3.477, 3.138, 6.316], [1.714, 5.123, 11.39], [4.702, 2.614, 8.398], [3.961, 1.395, 12.342], [10.129, 7.566, 13.606], [4.096, 3.013, 9.812], [4.295, 1.884, 7.013], [10.657, 4.863, 14.758], [2.595, 9.152, 5.968], [4.532, 5.652, 7.328], [8.241, 4.316, 5.02], [0.747, 9.041, 7.887], [2.544, 3.46, 9.478], [1.827, 6.773, 11.626], [8.352, 9.102, 8.416], [3.088, 6.797, 12.647], [8.18, 1.117, 5.981], [0.695, 7.567, 5.609], [9.844, 1.242, 7.991], [0.072, 10.287, 5.788], [0.232, 5.026, 5.139], [1.526, 10.224, 10.192], [2.716, 5.594, 5.553], [6.854, 4.629, 5.834], [5.634, 1.477, 6.201], [7.288, 1.22, 8.392], [9.486, 3.305, 17.627], [9.772, 1.103, 6.339], [8.746, 0.199, 11.914], [5.046, 8.304, 6.781], [3.22, 8.6, 8.51], [7.782, 5.264, 11.15], [7.985, 7.538, 9.011], [6.85, 6.189, 6.344], [1.764, 8.881, 9.228], [0.929, 5.877, 7.567], [10.278, 2.436, 5.541], [7.733, 6.711, 11.792], [7.044, 1.832, 6.896], [9.569, 9.804, 17.5], [3.485, 3.055, 21.494], [5.466, 1.306, 17.891], [2.236, 6.547, 23.081], [6.339, 4.802, 23.504], [0.406, 6.48, 14.572], [3.128, 10.005, 19.456], [1.09, 4.798, 23.507], [2.237, 3.049, 23.081], [4.533, 1.276, 19.812], [8.734, 3.049, 21.495], [7.54, 8.022, 18.939], [10.504, 4.051, 13.421], [10.148, 8.297, 21.976], [7.486, 3.05, 23.081], [6.984, 3.981, 13.41], [3.066, 2.987, 19.455], [1.092, 8.298, 23.501], [4.899, 8.301, 21.976], [6.014, 10.051, 21.691], [7.506, 5.072, 19.16], [5.781, 4.551, 18.176], [2.208, 6.488, 17.535], [1.092, 1.3, 23.504], [8.733, 6.553, 21.494], [9.53, 1.302, 19.569], [1.584, 2.964, 17.988], [9.264, 10.466, 15.514], [3.533, 4.803, 23.453], [8.842, 6.599, 19.381], [0.762, 6.546, 21.691], [4.989, 1.315, 15.986], [4.598, 8.321, 19.84], [7.359, -0.076, 15.079], [8.5, 9.804, 19.251], [9.938, 8.352, 19.835], [0.764, 3.05, 21.69], [3.483, 10.049, 21.493], [8.775, 6.769, 13.123], [10.149, 4.798, 21.978], [2.208, 4.889, 19.489], [6.935, 10.463, 18.246], [0.542, 1.275, 18.032], [2.125, 8.177, 19.379], [8.784, 1.303, 23.452], [2.235, 10.048, 23.078], [0.919, 8.215, 17.701], [1.954, 1.264, 19.74], [4.213, 10.135, 17.765], [10.149, 1.3, 21.977], [6.341, 1.3, 23.506], [7.485, 6.55, 23.08], [8.533, 3.244, 19.447], [3.534, 8.3, 23.451], [3.484, 6.588, 19.307], [3.533, 1.302, 23.446], [10.088, 6.55, 17.794], [8.78, 4.801, 23.449], [4.899, 4.801, 21.977], [9.988, 4.761, 19.813], [8.784, 8.3, 23.453], [8.733, 10.051, 21.495], [0.921, 4.901, 17.891], [6.013, 3.05, 21.692], [3.484, 6.55, 21.494], [6.342, 8.303, 23.504], [8.507, 2.083, 15.511], [0.76, 10.049, 21.691], [4.935, 6.352, 17.82], [4.901, 1.3, 21.975], [7.487, 10.05, 23.082], [6.012, 6.552, 21.69], [7.026, 4.063, 16.523], [1.693, 10.155, 17.936], [9.178, 4.759, 15.517], [0.489, 1.016, 16.051], [6.353, 1.932, 14.223], [4.887, 4.972, 12.501], [7.018, 5.783, 14.846], [7.985, 9.449, 12.487], [5.846, 8.459, 17.346], [8.807, 3.594, 12.058], [3.0, 6.773, 15.103], [4.803, 5.563, 14.773], [4.349, 3.138, 17.897], [4.326, 8.652, 15.323], [7.014, 7.793, 15.657], [3.016, 10.403, 15.746], [6.812, 2.654, 18.755], [4.988, 0.328, 13.017], [6.186, 8.984, 13.787], [4.054, 1.652, 10.737]]}, "notes_on_the_results": {"known_limit": "Where our DFT code holds a lanthanide's 4f shell in the core, it uses pslibrary's PAW files with an added f projector. That projector was set by agreement with VASP, so a repeat in VASP isn't wholly independent. "}, "run_times": ["melt and quench of 2 cells with the learned potential PET-MAD, 64 runs (164 atoms): 2,172 to 5,386 s each on 4 vCPUs (AMD EPYC, Intel Xeon).", "r²SCAN relaxation in our DFT code, 128 runs (164 atoms): 154 to 1,190 s each on 16 vCPUs (AMD EPYC, Intel Xeon).", "HSE06 single point in our DFT code, 4 runs (164 atoms): 457 to 624 s each on 16 vCPUs (AMD EPYC)."]}